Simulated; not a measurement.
{"title": "A matched pair for the selective deposition of Ru: Ru(EtCp)(dmpd), with Hacac as the inhibitor, on TiN(100) and on Si₃N₄", "precursor": "Ru(EtCp)(dmpd) [(2,4-dimethylpentadienyl)(ethylcyclopentadienyl)ruthenium]", "inhibitor": "Hacac [acetylacetone (enol)]", "co-reactant": "H₂ [hydrogen]", "series": ["Selective deposition: each precursor, after Hacac [acetylacetone (enol)], on two surfaces. The first is bare TiN(100), and the second is amorphous Si₃N₄ with 4.3 NH₂ and 4.3 NH per nm²", "Selective deposition: Ru(EtCp)(dmpd) [(2,4-dimethylpentadienyl)(ethylcyclopentadienyl)ruthenium], after each inhibitor, on two surfaces. The first is bare TiN(100), and the second is amorphous Si₃N₄ with 4.3 NH₂ and 4.3 NH per nm²"], "method": "Plane-wave PAW DFT, on periodic slabs. Learned potentials quenched any glass and proposed the poses and paths, and r²SCAN+rVV10 refined the lowest, so it gives the structures, bond lengths and charges. The other functionals' energies are single points on those structures, with hybrids only where the slab has a gap. A lower pose or path may exist, and only a few sorts of first reaction were searched. On a layer those were up to three sorts at what is left of the surface, and one attack on the inhibitor.", "known_errors": "Such calculations failed our test of whether they predict a measured selectivity. A kinetic rule, which we fixed beforehand, turned their energies into a call of growth on one surface, on the other, or with no selectivity. It was right for 22 of 50 published cases (44%), where always saying “no selectivity” is right for 25. Of the 25 selective cases it got 6 and had 3 backwards, and it called 9 of the other 25 selective. Where all the functionals agreed it was right for 19 of 38. On 24 further cases it got 11, as does that same guess. This tests the slabs, the energies and that rule together, and says nothing of any one energy's accuracy. The simpler comparisons of rates that are given here weren't tested themselves, and neither they nor the methods' agreement should be read as a forecast of whether or where a film grows. Each surface is one small, ideal patch, which is taken to stay as it is. A rate is that of the most reactive site that was found, however scarce, so a face with few such sites can seem as reactive as one with many. Steps, grain boundaries, dirt, later reactions, the precursor's decomposition in the gas and the growth of nuclei are left out, so a ratio of first steps' rates isn't a film's selectivity. This method's transition states missed our check against measurements: r²SCAN+rVV10 put 18 of 19, mostly of small molecules on silicon and metals, lower against the gas than experiments do, and was off by 0.38 eV on average (76% of their mean size, or 3.7 decades in a rate at 250 °C), and rev-vdW-DF2 by 0.30 eV (59%). A second check judged r²SCAN+rVV10's mean errors by pass marks that we fixed beforehand. Its measurements are mostly of small molecules, and its desorptions mostly of weakly bound ones, near 200 K. The 55 free-energy barriers to desorption from metals were 22% off, mostly too high, which passes, but is no better than guessing one value for all (rev-vdW-DF2 was 30% off, mostly too low, and misses). Without Au and Ag r²SCAN+rVV10's error is 32%, which would miss. The 31 on bare oxides and graphite were 18% off, which passes (rev-vdW-DF2 was 29% off, and misses). The 20 prefactors of desorption were 1.5 decades off, mostly too high, which only just passes, but is no better than guessing one value for all. The 16 free-energy barriers to a first reaction on metals were 26% off, mostly too low, which misses (rev-vdW-DF2 was 26% off, mostly too low, and misses). The 14 free-energy barriers to a layer's decomposition on metals were 51% off, mostly too high, which misses, and is no better than guessing one value for all (rev-vdW-DF2 was 50% off, and misses). The worst was four times too high, in a perfect layer that left its fragments no free site, and 3 more layers gave no value. The 10 chances that a precursor reacts at a collision were 4.2 decades off, too high in 8, which misses, and is no better than guessing one value for all (rev-vdW-DF2 was 4.0 decades off, too high in 8, and misses). About half of those references are our estimates from the dose that saturates a face, whereas the calculation is for its best site. The 12 chances that H₂ or CH₄ reacts at a collision with a metal were 1.6 decades off, too high in 12, which passes (rev-vdW-DF2 was 1.0 decades off, too high in 10, and passes). The 43 full layers' densities were 27% off, which misses. On metals the outcome was right for 42 of 43 molecules that react on heating, and 18 of 27 that leave whole, which misses. Another 5 of its slowest cases hadn't ended. No rate was checked for a precursor of Mo, Ru or Hf, on a native oxide, or for any precursor on a layer. The Si₃N₄ slab isn't in its lowest form. The values here count from the slab as it was prepared, unless they say otherwise.", "definitions": "Energies are electronic ones, in eV, with no zero-point term. A binding energy, a top and a reaction energy count from the surface and the molecule apart, and are negative where they lie lower. A reaction's top is its highest saddle, or what stands in for one, and its products may lie higher still. Its barrier is that top above the whole molecule's bound state, as it's given. No barrier was searched between that state and the gas or a path's start, so the desorption barrier is taken as the binding's size. A reaction's values are those of the site where its path was followed, and its product may lie lower at another. A table of the fastest reaction's rates takes each method's own fastest at each temperature. But on a layer each reaction's way in from the gas was followed too, and gives the top where it's the harder step. A layer's loss counts from the intact layer, with any co-reactant apart. It's that of one of the better-held molecules, so a weaker one may go sooner, and the last ones later. A method that has no value for it is given r²SCAN+rVV10's in the fates. Those and the uptakes are a freshly dosed layer's, before any co-reactant. A star marks what is bound to the surface, and ·H a molecule or ligand that has taken up a hydrogen.", "rates": {"about": "Rates are by transition-state theory, from each named method's energies on r²SCAN+rVV10's structures, with a value for each temperature. The spread is the range of the methods' logarithms. rev-vdW-DF2 and optB88-vdW are close kin, so their agreement shows little. Gases are ideal, with their translation, rigid rotation, symmetry number and spin. Calculated vibrations are r²SCAN+rVV10's harmonic ones, of the whole molecule and of the surface's light atoms that it engages. A small imaginary one counts as real, and any under 50 cm⁻¹ is raised to that. Estimated vibrations come from a rule of ours, which turns a gas's rigid motions into soft vibrations and is fitted to calculated ones, so their prefactors are only typical ones. On 919 calculated states, most of them outside that fit, it misses the free energy's thermal part by 12% on average (about 13-fold in a rate at 280 °C), and by far more with bulky ligands, so it's shifted to match a like calculated state where there is one. For a bulky precursor that is bonded or reacting on an insulator's layer, that shift instead comes from fits of ours to how tightly its structure is held, made on about 4,000 calculated states. With each face left out in turn, they miss those states' thermal part by 5% on average (about threefold in a rate at 250 °C). They're less sure in the most crowded states, and at a top that is no saddle. On a conductor's layer the same fits are used, and are less sure, since they were made on insulators. They're corrected there by half of their mean miss on the clean face, for that precursor or else for others. Every site is taken to cover 0.2 nm², to match the calculated one, to ignore its neighbours and to trap each molecule that strikes it while it's empty. Desorption follows from that by detailed balance. “At once” marks a constant over kT/h, about 10¹³ s⁻¹, where this theory fails and no spread is given. A reaction's rate is how fast an unreacted site is converted for good, if that were its only reaction. A product can fall back until its by-product leaves, or until a further step uses it up, which is assumed to take a second. Only the time that a site spends unreacted is counted, so a rate can exceed that step's. A layer's group that leaves as a molecule counts as lost only once it's in the gas. An H atom that splits off an arriving molecule on a metal is assumed not to return. The rate includes the wait for a molecule, so it can't exceed the collisions, and methods that all reach that limit may still differ on the barrier. Tunnelling, other conformers and a weakly bound molecule's free gliding are left out, so the spread isn't the whole error. These are single steps on an ideal face, and not rates of growth.", "celsius": [150, 250, 350], "pressures_Pa": {"precursor": 10, "inhibitor": 100, "co-reactant": 100}}, "surfaces": {"TiN(100)": {"is": "bare TiN(100)", "work_function_eV": {"r²SCAN+rVV10": 2.79}}, "Si₃N₄": {"is": "amorphous Si₃N₄ with 4.3 NH₂ and 4.3 NH per nm²", "note": "This is one patch of 1.2 nm² of one glass, whose sites differ from each other and from other patches'. Its top has tetrahedra that share an edge, which may be unusually reactive.", "slab's_band_edges_from_the_vacuum_eV": {"r²SCAN+rVV10": {"highest_filled": -4.53, "lowest_empty": -0.76}, "HSE06-D3(BJ)": {"highest_filled": -5.15, "lowest_empty": -0.75}}}}, "precursor_on_the_clean_surfaces": {"TiN(100)": {"cell": "1.16 nm², 104 atoms before the gas, 3×3 k-points and 510 eV", "whole_molecule": {"held_by": "no bond or hydrogen bond, going by distances", "shortest_distances_Å": {"its H to the face's Ti": 2.2}, "bader_charge_of_the_bound_molecule_e": -0.08, "binding_energy_eV": {"r²SCAN+rVV10": -1.18, "rev-vdW-DF2": -0.95, "optB88-vdW": -1.2, "spread": "0.25 eV (21%)"}, "vibrations": "calculated", "desorption": {"log10_prefactor_per_second_at_250_C": 17.9, "log10_rate_constant_per_second": {"r²SCAN+rVV10": [4.9, 7.4, 9.0], "rev-vdW-DF2": [7.6, 9.6, 10.9], "optB88-vdW": [4.7, 7.3, 8.9], "spread": [2.9, 2.3, 2.0]}}}, "fastest_reaction_by_r²SCAN+rVV10_at_250_C": {"equation": "Ru(EtCp)(dmpd) → Ru(EtCp)* + dmpd*", "doubts": ["Some of these results are doubtful; see the notes after them."], "sort": "scission of its Ru–dmpd bond", "lengths_at_its_top_Å": {"Ru–C, parting": 4.51}, "bader_charge_of_the_gas's_atoms_at_its_end_e": -1.0, "reaction_energy_eV": {"r²SCAN+rVV10": -1.68, "rev-vdW-DF2": -1.23, "optB88-vdW": -1.62, "spread": "0.45 eV (27%)"}, "vibrations": "calculated", "log10_prefactor_per_second_at_250_C": 12.5, "notes_on_the_results": {"doubts": ["One of its bonds parts where no saddle was located, so its saddle is that of another stage.", "On its path the molecule comes near its periodic image, so the values include that contact.", "Its reaction energy is that of a lower form of the product, to which no way was calculated."]}}, "other_reactions": [{"equation": "Ru(EtCp)(dmpd) → C₁₄H₁₉Ru* + H*, by C–H scission, with the H going to the face's N", "r²SCAN+rVV10": {"reaction_energy_eV": -0.44}, "notes_on_the_results": {"doubts": ["At 250 °C its product mostly falls back."]}}, {"equation": "Ru(EtCp)(dmpd) → Ru(dmpd)* + EtCp*", "doubts": ["Some of these results are doubtful; see the notes after them."], "r²SCAN+rVV10": {"reaction_energy_eV": -2.13}, "notes_on_the_results": {"doubts": ["Another proposed path, which might be lower, came to nothing in DFT.", "On its path the molecule comes near its periodic image, so the values include that contact.", "Its reaction energy is that of a lower form of the product, to which no way was calculated."]}}, {"equation": "Ru(EtCp)(dmpd) → C₁₄H₁₉Ru* + H*, by C–H scission, on the face's metal atoms", "r²SCAN+rVV10": {"reaction_energy_eV": -0.71}}]}, "Si₃N₄": {"cell": "1.16 nm², 105 atoms before the gas, 1×1 k-points and 510 eV", "whole_molecule": {"held_by": "no bond or hydrogen bond, going by distances", "shortest_distances_Å": {"its C to the face's H": 2.32}, "bader_charge_of_the_bound_molecule_e": 0.0, "binding_energy_eV": {"r²SCAN+rVV10": -0.96, "rev-vdW-DF2": -0.83, "optB88-vdW": -1.12, "HSE06-D3(BJ)": -1.09, "ωB97M-V": -1.1, "spread": "0.29 eV (30%)"}, "vibrations": "calculated", "desorption": {"log10_prefactor_per_second_at_250_C": 18.1, "log10_rate_constant_per_second": {"r²SCAN+rVV10": [7.9, 9.9, 11.2], "rev-vdW-DF2": [9.5, 11.2, 12.3], "optB88-vdW": [6.1, 8.4, 9.9], "HSE06-D3(BJ)": [6.4, 8.7, 10.2], "ωB97M-V": [6.4, 8.6, 10.1], "spread": [3.4, 2.8, 2.4]}}}, "fastest_reaction_by_r²SCAN+rVV10_at_250_C": {"equation": "N–H* + Ru(EtCp)(dmpd) → N–Ru(EtCp)* + Hdmpd", "doubts": ["Its rate, and any one energy for its whole equation, let the by-product leave as the product takes its settled form, which has more bonds to the face. No barrier to that was searched for, so the rate is an upper limit.", "Some of these results are doubtful; see the notes after them."], "sort": "exchange of its dmpd with the face's N–H", "lengths_at_its_top_Å": {"N–H, parting": 1.01, "H–C, forming": 2.37, "Ru–N, forming": 3.11}, "vibrations": "calculated", "log10_prefactor_per_second_at_250_C": 13.5, "notes_on_the_results": {"doubts": ["Its saddle is very loose, or another motion's.", "On its path the molecule comes near its periodic image, so the values include that contact."]}}, "other_reactions": [{"equation": "N–H* + Ru(EtCp)(dmpd) → N–Ru(dmpd)* + EtCpH", "doubts": ["Some of these results are doubtful; see the notes after them."], "r²SCAN+rVV10": {"the_same_with_the_product_settled_to_a_lower_form_which_the_rates_do_not_use_eV": 1.32}, "notes_on_the_results": {"doubts": ["On its path the molecule comes near its periodic image, so the values include that contact."]}}]}}, "inhibitor_on_the_clean_surfaces": {"TiN(100)": {"cell": "1.16 nm², 104 atoms before the gas, 3×3 k-points and 540 eV", "whole_molecule": {"held_by": "2 bonds between its O and the face's Ti and 1 bond between its C and the face's Ti", "shortest_distances_Å": {"its O to the face's Ti": 1.99, "its C to the face's Ti": 2.27}, "its_most_stretched_bond": "C–O, by 14%", "bader_charge_of_the_bound_molecule_e": -1.17, "binding_energy_eV": {"r²SCAN+rVV10": -2.19, "rev-vdW-DF2": -1.7, "optB88-vdW": -1.95, "spread": "0.49 eV (22%)"}, "vibrations": "calculated", "desorption": {"log10_prefactor_per_second_at_250_C": 19.9, "log10_rate_constant_per_second": {"r²SCAN+rVV10": [-0.6, 2.7], "rev-vdW-DF2": [0.3, 4.1, 6.6], "optB88-vdW": [-2.6, 1.8, 4.7]}}}, "fastest_reaction_by_r²SCAN+rVV10_at_250_C": {"equation": "Hacac → acac* + H*, by O–H scission, with the H going to the face's N", "doubts": ["Some of these results are doubtful; see the notes after them."], "sort": "scission of its O–H bond at the face's N", "lengths_at_its_top_Å": {"O–H, parting": 1.14, "H–N, forming": 1.37}, "bader_charge_of_the_gas's_atoms_at_its_end_e": -0.5, "vibrations": "calculated", "log10_prefactor_per_second_at_250_C": 14.4, "notes_on_the_results": {"doubts": ["By r²SCAN+rVV10 at 250 °C its H could return within a second, so its rate holds only if that H is carried off."]}}, "other_reactions": [{"equation": "Hacac → C₅H₇O₂* + H*, by C–H scission, with the H going to the face's N", "notes_on_the_results": {"doubts": ["At 250 °C its product mostly falls back."]}}]}, "Si₃N₄": {"cell": "1.16 nm², 105 atoms before the gas, 1×1 k-points and 540 eV", "whole_molecule": {"held_by": "2 hydrogen bonds between its O and the face's H", "shortest_distances_Å": {"its O to the face's H": 2.11}, "bader_charge_of_the_bound_molecule_e": 0.0, "binding_energy_eV": {"r²SCAN+rVV10": -0.72, "rev-vdW-DF2": -0.67, "optB88-vdW": -0.85, "HSE06-D3(BJ)": -0.76, "ωB97M-V": -0.76, "spread": "0.18 eV (25%)"}, "vibrations": "calculated", "desorption": {"log10_prefactor_per_second_at_250_C": 17.4, "log10_rate_constant_per_second": {"r²SCAN+rVV10": [10.2, 11.6, 12.5], "rev-vdW-DF2": [10.8, 12.0, 12.9], "optB88-vdW": [8.6, 10.3, 11.4], "HSE06-D3(BJ)": [9.7, 11.2, 12.2], "ωB97M-V": [9.6, 11.1, 12.1], "spread": [2.2, 1.7, 1.5]}}}, "fastest_reaction_by_r²SCAN+rVV10_at_250_C": {"equation": "NH₂* + Hacac → acac* + NH₃ (one of its paths)", "doubts": ["Its top is the highest structure on the lowest way through all that DFT's search calculated, and may be no true saddle.", "Some of these results are doubtful; see the notes after them."], "sort": "condensation of its O–H with the face's N–H group", "lengths_at_its_top_Å": {"O–H, parting": 1.83, "H–N, forming": 1.02, "Si–O, forming": 1.73}, "reaction_energy_with_the_by_product_in_the_gas_eV": {"r²SCAN+rVV10": -0.43, "rev-vdW-DF2": -0.37, "optB88-vdW": -0.56, "HSE06-D3(BJ)": -0.5, "ωB97M-V": -0.58, "spread": "0.21 eV (49%)"}, "vibrations": "calculated", "log10_prefactor_per_second_at_250_C": 11.9, "notes_on_the_results": {"doubts": ["An approximate top stands in for its transition state, so its rate is rough."]}}, "other_reactions": [{"equation": "Hacac → acac* + H*, by O–H scission, opening one of the face's Si–N bonds", "notes_on_the_results": {"doubts": ["At 250 °C its product mostly falls back."]}}, {"equation": "NH₂* + Hacac → acac* + NH₃ (one of its paths)", "r²SCAN+rVV10": {"reaction_energy_with_the_by_product_in_the_gas_eV": -0.04, "the_same_with_the_product_settled_to_a_lower_form_which_the_rates_do_not_use_eV": -0.2}}]}}, "inhibitor_layers": {"TiN(100)": {"form": "a layer of C₅H₇O₂ from Hacac, held by O–Ti bonds (Hacac → C₅H₇O₂* + ½ H₂)", "doubts": ["Some of these results are doubtful; see the notes after them."], "molecules_in_the_cell": 6, "molecules_per_nm2": 3.4, "height_Å": 5.0, "bonds_to_the_face": {"O–Ti": {"for_each_molecule": 2.0, "mean_Å": 1.98}}, "share_of_the_face_hidden_from_above": 0.95, "widest_opening_from_above_Å": 0.7, "widest_opening_with_one_missing_Å": 2.2, "energy_of_adding_the_first_eV": {"r²SCAN+rVV10": -2.22, "rev-vdW-DF2": -1.87, "optB88-vdW": -2.12, "spread": "0.35 eV (16%)"}, "loss_by_H₂": {"equation": "C₅H₇O₂* + H₂ → Hacac + H*", "note": "In r²SCAN+rVV10 its top is crossed far faster than this, and the rate is set by the escape of what leaves.", "reaction_energy_with_the_by_product_adsorbed_eV": {"r²SCAN+rVV10": 0.97, "rev-vdW-DF2": 1.17, "optB88-vdW": 1.17, "spread": "0.20 eV (21%)"}, "reaction_energy_with_the_by_product_in_the_gas_eV": {"r²SCAN+rVV10": 2.23, "rev-vdW-DF2": 1.91, "optB88-vdW": 2.25, "spread": "0.34 eV (15%)"}, "vibrations": "calculated", "log10_rate_per_molecule_per_second": {"r²SCAN+rVV10": [-16.7, -11.6, -8.1], "rev-vdW-DF2": [-12.9, -9.2, -7.2], "optB88-vdW": [-16.9, -11.8, -8.3], "spread": [4.0, 2.6, 1.1]}}, "notes_on_the_results": {"doubts": ["The program warned of the cell with 3 molecules (density in vacuum).", "The program warned of the cell with 4 molecules (density in vacuum).", "The program warned of the cell with 5 molecules (density in vacuum).", "The program warned of the cell with 7 molecules (density in vacuum).", "The program warned of the layer with a hole (density in vacuum)."]}}, "Si₃N₄": {"form": "a layer of C₅H₇O₂ from Hacac, held by O–Si bonds, in place of some of the face's NH₂ (Hacac + NH₂* → C₅H₇O₂* + NH₃)", "molecules_in_the_cell": 4, "molecules_per_nm2": 3.4, "height_Å": 4.0, "bonds_to_the_face": {"O–Si": {"for_each_molecule": 1.0, "mean_Å": 1.68}}, "hydrogen_bonds": {"the face's N–H to its O": {"for_each_molecule": 1.0, "mean_Å": 2.02}}, "share_of_the_face_hidden_from_above": 0.93, "widest_opening_from_above_Å": 1.2, "widest_opening_with_one_missing_Å": 3.9, "face's_protons_left_in_the_cell": {"N–H": 7}, "energy_of_adding_the_first_eV": {"r²SCAN+rVV10": -0.43, "rev-vdW-DF2": -0.37, "optB88-vdW": -0.56, "HSE06-D3(BJ)": -0.5, "ωB97M-V": -0.58, "spread": "0.21 eV (49%)"}, "notes_on_the_results": {"doubts": ["By r²SCAN+rVV10 this form wouldn't be taken up in 100 s at 100 Pa and then stay for a second, between 100 and 300 °C, so the layer may not form."]}}}, "precursor_on_a_full_layer": {"TiN(100)": {"cell": "1.78 nm², with 244 atoms in the slab and its layer, 2×2 k-points and a cutoff of 540 eV", "not_searched": ["The clean face's reaction Ru(EtCp)(dmpd) → C₁₄H₁₉Ru* + H*, by C–H scission, on the face's metal atoms wasn't searched here.", "The clean face's reaction Ru(EtCp)(dmpd) → C₁₄H₁₉Ru* + H*, by C–H scission, with the H going to the face's N wasn't searched here."], "whole_molecule": {"held_by": "no bond or hydrogen bond, going by distances", "shortest_distances_Å": {"its H to an inhibitor's H": 2.18}, "height_of_its_Ru_above_the_undisturbed_layer's_highest_heavy_atom_Å": 3.4, "bader_charge_of_the_bound_molecule_e": 0.0, "binding_energy_eV": {"r²SCAN+rVV10": -0.61, "rev-vdW-DF2": -0.51, "optB88-vdW": -0.76, "spread": "0.25 eV (41%)"}, "vibrations": "estimated", "desorption": {"log10_rate_constant_per_second": {"r²SCAN+rVV10": ["at once", "at once", "at once"], "rev-vdW-DF2": ["at once", "at once", "at once"], "optB88-vdW": [11.2, 12.7, "at once"]}}}}, "Si₃N₄": "It isn't given here, since this layer isn't shown to stay at any of these temperatures, by any of the methods."}, "precursor_on_a_layer_with_one_molecule_missing": {"TiN(100)": {"cell": "1.78 nm², with 230 atoms in the slab and its layer, 2×2 k-points and a cutoff of 540 eV", "not_searched": ["The clean face's reaction Ru(EtCp)(dmpd) → C₁₄H₁₉Ru* + H*, by C–H scission, on the face's metal atoms wasn't searched here.", "The clean face's reaction Ru(EtCp)(dmpd) → C₁₄H₁₉Ru* + H*, by C–H scission, with the H going to the face's N wasn't searched here.", "The products of scission of its Ru–EtCp bond didn't keep their bonds as DFT relaxed them."], "whole_molecule": {"held_by": "no bond or hydrogen bond, going by distances", "shortest_distances_Å": {"its H to an inhibitor's H": 2.13}, "height_of_its_Ru_above_the_undisturbed_layer's_highest_heavy_atom_Å": 3.4, "bader_charge_of_the_bound_molecule_e": 0.0, "binding_energy_eV": {"r²SCAN+rVV10": -0.6, "rev-vdW-DF2": -0.5, "optB88-vdW": -0.76, "spread": "0.26 eV (43%)"}, "vibrations": "estimated", "desorption": {"log10_rate_constant_per_second": {"r²SCAN+rVV10": ["at once", "at once", "at once"], "rev-vdW-DF2": ["at once", "at once", "at once"], "optB88-vdW": [11.1, 12.6, "at once"]}}}}, "Si₃N₄": "It isn't given here, since this layer isn't shown to stay at any of these temperatures, by any of the methods."}, "comparison": {"about": "These are calculated steps on ideal slabs, and no forecast of whether or where a film grows, even where the methods agree. A rule that we built on such steps called 22 of 50 published cases of selective deposition rightly (44%), where always saying “no selectivity” gets 25. What follows comes from the same states as the rates above. The precursor's uptake is how often an empty site gains it for at least a second. Where the bound molecule stays that long, every collision is assumed to count, less any that a calculated saddle before that state turns back. Otherwise it's the collisions times the chance of its likeliest reaction that leaves its central atom there. It has a range where a product can fall back or carry that atom off, or where the whole molecule, if it ignored its neighbours, would fill most sites but leaves within a second, as the further step that uses that state up takes a second or no time. Where r²SCAN+rVV10 has a by-product leave within that second, its calculated exit is the further step, and gives no range. By our own criterion the inhibitor stays where a lone molecule takes the layer's form within 100 s at 100 Pa, and then can't return to the gas within a second. A form that loses an H to a metal, or an acidic one to a bare metallic nitride's N or a metal's adsorbed O (whose hop to the metal is assumed), stays instead unless it's over 0.2 eV uphill in free energy, with that H adsorbed or gone as H₂ at 0.1 Pa, and always where we lack the H's energy. The layer is then taken to be complete, unless heat removes one of its molecules, or takes one over the top of a scission on a metal (other than a β hydrogen's), within a second, which may only thin it, and the precursor then has no rate. Nor has it where a form that wouldn't last crosses such a top, or loses one of two fragments other than H, sooner than it returns to the gas. Otherwise, where no form stays the surface is taken to be clean, though a few molecules may still break there, and where only another form does, whose layer wasn't calculated, the precursor has no rate. A layer is full by our own cut-off on what a further molecule gains, and a missing molecule's site is as it was before the inhibitor came. Further bonds, cross-links and reactions of a molecule's leftover ligands are left out, and only a few sorts of loss were searched. A form that has given off a by-product is assumed not to return, though on a hydroxylated oxide it might, by taking a neighbouring OH's proton.", "the_inhibitor's_fate": {"TiN(100)": {"note": "These leave out its decomposition, which has no calculated rate.", "r²SCAN+rVV10": ["stays unless it decomposes", "stays unless it decomposes", "stays unless it decomposes"], "rev-vdW-DF2": ["stays unless it decomposes", "stays unless it decomposes", "stays unless it decomposes"], "optB88-vdW": ["stays unless it decomposes", "stays unless it decomposes", "stays unless it decomposes"]}, "Si₃N₄": {"r²SCAN+rVV10": ["reacts too slowly to stay", "reacts too slowly to stay", "reacts too slowly to stay"], "rev-vdW-DF2": ["reacts too slowly to stay", "reacts too slowly to stay", "reacts too slowly to stay"], "optB88-vdW": ["reacts too slowly to stay", "reacts too slowly to stay", "reacts too slowly to stay"], "HSE06-D3(BJ)": ["reacts too slowly to stay", "reacts too slowly to stay", "reacts too slowly to stay"], "ωB97M-V": ["reacts too slowly to stay", "reacts too slowly to stay", "reacts too slowly to stay"]}}, "log10_of_the_precursor's_uptake_on_TiN(100)_over_that_on_Si₃N₄": {"without the inhibitor": {"r²SCAN+rVV10": ["4.3 to 6.9", "2.3 to 4.5", "1.5 to 3.3"], "rev-vdW-DF2": ["0.5 to 3.8", "0.0 to 2.6", "-0.3 to 2.1"], "optB88-vdW": [2.3, 0.8, 0.0], "spread": [4.6, 3.7, 3.3]}}, "at_250_C": {"the inhibitor": "By r²SCAN+rVV10, on TiN(100) the inhibitor stays unless it decomposes, and on Si₃N₄ it reacts too slowly to stay. On TiN(100) the layer's form lasts only if the H that it loses is carried off. On TiN(100) no rate is given for the layer's loss by heat. On Si₃N₄ the inhibitor would react in about 10^4.3 s, so a longer dose or a slightly lower barrier would leave some of it. On Si₃N₄ the inhibitor's own barrier is rough, as its top is no saddle.", "without the inhibitor": "By r²SCAN+rVV10, on TiN(100) the precursor is taken up by reacting (Ru(EtCp)(dmpd) → Ru(EtCp)* + dmpd*), at about 10^-3 s⁻¹, or at about 10^0 s⁻¹ if the product of another path (Ru(EtCp)(dmpd) → C₁₄H₁₉Ru* + H*, by C–H scission, with the H going to the face's N), which can fall back, is used up at once. On TiN(100) part of that reaction's way has no calculated top, so the rate may be too high. On Si₃N₄ the precursor is taken up by reacting (N–H* + Ru(EtCp)(dmpd) → N–Ru(EtCp)* + Hdmpd), at about 10^-5 s⁻¹. On Si₃N₄ part of that reaction's way has no calculated top, so the rate may be too high. On Si₃N₄ that reaction may have an easier way than the one that is given, so the rate may be too low. Its calculated uptake is at least tenfold faster on TiN(100) by r²SCAN+rVV10, but left undecided between the two by rev-vdW-DF2, but within tenfold on the two by optB88-vdW."}}, "run_times": {"about": "Measured hours of all the calculations that this pair draws on, most of which other records share. A card is a GPU.", "programs": ["dft", "dft", "PET-MAD-S 1.6.0", "dft-python", "simple-dftd3 1.7"], "r²SCAN+rVV10": {"core_hours": 2241.22, "card_hours": 1.51}, "rev-vdW-DF2": {"core_hours": 156.74}, "optB88-vdW": {"core_hours": 182.57}, "HSE06-D3(BJ)": {"core_hours": 4.06, "card_hours": 0.15}, "ωB97M-V": {"core_hours": 11.8, "card_hours": 0.3}, "searches, and other runs": {"core_hours": 912.69, "card_hours": 0.3}}}